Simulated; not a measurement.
{"formula": "VCr14Mn", "space_group": "Cmmm", "property": "relaxed structure and formation energy", "method": {"name": "r²SCAN", "program": "dft", "known_error": "On magnetic metals in our tests, it missed measured formation enthalpies by 0.08 eV per atom and volumes by 2% on average. Its competing phases and elements may have used any of our builds. Put on one zero, their energies agreed within 0.13 meV per atom in nine of ten, but about one magnetic run in fifty ended in another state."}, "notes": ["A learned potential took the relaxation's first steps, and DFT finished it. No distortion of lower symmetry was looked for, except any that an order of spins or orbitals brings, so the crystal may be unstable against one.", "The hull is built from a list of measured and predicted phases of these elements, in the same method. Most of those were relaxed by a learned potential and then loosely by DFT, which in a few left the potential's cell as it was.", "In our tests the cohesive energies of 22 transition metals missed by 0.4 eV per atom on average, and a compound carries its elements' errors in proportion.", "The states at the Fermi level are averaged over about 0.1 eV.", "A label such as Cr1 counts that element's sites, in the structure's order.", "The formation energy is relative to bcc V, antiferromagnetic bcc Cr and antiferromagnetic δ-Mn (lower in r²SCAN than its usual form).", "Our list of phases has no other structure of this formula, so none was compared.", "r²SCAN puts the magnetic metals Cr, Fe and Co too low in energy beside many of their compounds, so one that has been made can seem unstable, most of all where that element is among its competing phases. In our tests, the formation energies of CoSb, Co₂P, Zr₂Co, HfCo₂, FeGe, FeSi and Cr₃Si lay about 0.1 to 0.2 eV per atom above measured ones, but those of Pt's alloys with Cr or Fe (CrPt₃, FePt, FePt₃ and Fe₃Pt) lay about as far below.", "r²SCAN can give a metal moments that are too large, or that the real one lacks, and can choose the wrong order.", "r²SCAN's large moments on Cr made several metals' volumes over 5% too large in our tests."], "values": {"formation_energy_eV_per_atom": -0.009, "energy_above_hull_meV_per_atom": 19, "cohesive_energy_eV_per_atom": 3.55, "band_gap_eV": 0.0, "states_at_fermi_level_per_eV_per_atom": 0.17, "unenhanced_sommerfeld_coefficient_mJ_per_K2_per_mol_of_atoms": 0.41, "density_g_per_cm3": 6.64, "volume_Å3_per_atom": 13.03, "magnetic_order": "ferrimagnetic", "kind_of_order_is_decided_in_this_method": true, "net_moment_μB_per_formula_unit": 0.1, "dimensions_of_bonding": 3, "is_polar": false, "nearest_neighbours_Å": {"Cr–Cr": 2.56, "Cr–Mn": 2.57, "V–Cr": 2.57}, "neighbours": {"V": "12 Cr (8 at 2.57 and 4 at 2.98 Å) and 2 Mn at 2.96 Å", "Cr1, Cr2 and Cr4": "14 Cr (8 at 2.56 to 2.57 and 6 at 2.95 to 2.97 Å)", "Cr3": "2 V at 2.57 Å, 2 Mn at 2.57 Å and 10 Cr (4 at 2.57, 2 at 2.96 and 4 at 2.97 Å)", "Cr5": "12 Cr (8 at 2.56 to 2.57 and 4 at 2.95 to 2.97 Å), 1 Mn at 2.96 Å and 1 V at 2.98 Å", "Cr6": "12 Cr (6 at 2.56 to 2.57 and 6 at 2.95 to 2.98 Å), 1 V at 2.57 Å and 1 Mn at 2.58 Å", "Mn": "12 Cr (4 at 2.57, 4 at 2.58 and 4 at 2.96 Å) and 2 V at 2.96 Å"}, "lowest_mixture_of_other_formulas": [{"formula": "Cr", "share_of_atoms": 0.875}, {"formula": "VMn", "space_group": "Pm-3m", "share_of_atoms": 0.125, "formation_energy_eV_per_atom": -0.224, "structure_is_from": "the Materials Project"}], "energy_above_that_mixture_meV_per_atom": 19}, "structure": {"cell": {"a": 5.929, "b": 8.386, "c": 8.387}, "sites": [["V", "2a", 0, 0, 0], ["Cr", "2c", 0.5, 0, 0.5], ["Cr", "2d", 0, 0, 0.5], ["Cr", "4e", 0.25, 0.25, 0], ["Cr", "4f", 0.25, 0.25, 0.5], ["Cr", "8n", 0, 0.2514, 0.2504], ["Cr", "8o", 0.249, 0, 0.2507], ["Mn", "2b", 0.5, 0, 0]], "relaxed_in": "r²SCAN", "before_relaxation": {"source": "a calculated one from the Alexandria database", "space_group": "Cmmm", "cell": {"a": 5.744, "b": 8.085, "c": 8.141}, "sites": [["V", "2a", 0, 0, 0], ["Cr", "2c", 0.5, 0, 0.5], ["Cr", "2d", 0, 0, 0.5], ["Cr", "4e", 0.25, 0.25, 0], ["Cr", "4f", 0.25, 0.25, 0.5], ["Cr", "8n", 0, 0.2513, 0.25], ["Cr", "8o", 0.2504, 0, 0.2516], ["Mn", "2b", 0.5, 0, 0]]}}, "run_times": {"relaxation_and_ground_state": ["The learned potential PET-OMat, first guess at the structure, which DFT may not use (16 atoms): 11 s on 4 vCPUs (AMD EPYC).", "r²SCAN single point (16 atoms, 48 k-points, spin-polarised): 1.9 min on 4 vCPUs (AMD EPYC).", "r²SCAN single point (16 atoms, 240 k-points, spin-polarised, light settings): 47 s on 16 vCPUs (AMD EPYC).", "r²SCAN relaxation, 4 runs (16 atoms, spin-polarised): from 36 s (240 k-points, 5 steps) to 3.0 min (240 k-points, 13 steps) on 16 vCPUs (AMD EPYC), summing to 6.2 min.", "r²SCAN single point, 89 runs (16 atoms, spin-polarised): from 11 s (240 k-points, light settings) to 1.9 min (1,152 k-points) on 16 vCPUs, summing to 40 min.", "r²SCAN single point with band energies (16 atoms, 968 k-points, bands at 202 k-points, spin-polarised): 71 s on 16 vCPUs (AMD EPYC).", "Together these used 13 vCPU-hours."]}}